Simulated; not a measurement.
{"formula": "Ce4B4I5", "space_group": "C2/m", "property": "magnetic ordering temperature, exchange couplings and magnons", "method": {"name": "r²SCAN+rVV10 fit to collinear orders' energies, with a classical Monte Carlo", "program": "The DFT code and UppASD 6.0.2", "known_error": "Our tests had too few crystals with such spins to give its error."}, "notes": ["These values belong to the calculated collinear order, which may well not be the real one, and another order would have others.", "The Curie–Weiss temperature is much rougher than an ordering temperature, and can have the wrong sign where couplings compete.", "With the same couplings, quantum spins S would have mean-field and Curie–Weiss temperatures (S + 1)/S times as large as these classical ones.", "An element's sites are numbered as they come in the structure.", "The remaining notes are on the crystal's structure and ground state.", "r²SCAN leaves the 4f electron of trivalent Ce at the Fermi level, which can make an insulator a metal. A partly filled 4f shell has several states in r²SCAN, and a calculation can end in one that is up to 0.1 eV per atom above the lowest.", "Beside the open 4f shell of trivalent Ce, Eu or Yb, the gap in r²SCAN+rVV10 usually opens at the 4f levels, and was 4 to 8 times too narrow in our tests on five oxides.", "r²SCAN+rVV10 can choose the wrong magnetic order, or give one to a crystal that really has none."], "caution": "Some of these results are doubtful; see the notes after them.", "values": {"neel_temperature_K": null}, "structure": {"cell": {"a": 19.038, "b": 4.319, "c": 10.141, "beta": 107.97}, "sites": [["Ce", "4i", 0.1363, 0, 0.0678], ["Ce", "4i", 0.4906, 0, 0.7478], ["B", "4g", 0, 0.3149, 0], ["B", "4i", 0.003, 0, 0.0977], ["I", "2c", 0, 0, 0.5], ["I", "4i", 0.3132, 0, 0.678], ["I", "4i", 0.3288, 0, 0.1519]], "relaxed_in": "r²SCAN+rVV10", "starting_structure": "a guess, made by putting other elements into another crystal's structure, and relaxing or resizing it with learned potentials"}, "ground_state": {"method": "r²SCAN+rVV10", "program": "dft", "energy_above_hull_meV_per_atom": 0, "magnetic_order": "antiferromagnetic", "kind_of_order_is_decided_in_this_method": false}, "notes_on_the_results": {"notes": ["Those differ slightly, which adds to the error of any difference between the runs, and can by itself fail a check.", "The fit is too poor for any of the figures below to be given as a value. Such a misfit comes from couplings of more than two spins, from orbitals that are filled differently in different orders, or from longer couplings than could be fitted.", "The couplings are from the energies of collinear orders, with the relaxed crystal held. 27 runs were made, in cells of up to 26 atoms, of which 1 is left out, for moments that changed their sizes or directions. The k-meshes have 24 to 60 points.", "They are fitted to E = −Σ J e·e over pairs of unit vectors, so a positive J favours parallel spins. There are 8 couplings, out to 5.4 Å, which take in those of longer bonds. Of the couplings, 7 are too small to tell from none, and taken as none. The fit misses the energies by 10 meV per spin, where those energies span 54 meV per spin. The spins are Ce1 1.0 and Ce2 1.0 μB, by the orders' net moments. Spin–orbit coupling is left out, and the functional describes the f moments of Ce badly, so what follows may be far from the truth.", "The chief couplings in meV, each with the first atom's number of such neighbours and how their spins lie: Ce1–Ce2 −7.33 (2 at 4.16 Å, half opposed).", "All of one atom's couplings add up to: Ce1 0.00, Ce2 0.00 meV. In such a sum each counts as positive where it favours this order. In the model, parallel spins lie 7.3 meV per spin above this order, with the structure held.", "Cooled in UppASD, the model ends in a spiral or canted state, 7.3 meV per spin below this order. In that state the Ce1–Ce2 pairs at 4.16 Å that are parallel in this order have a mean cosine of −1.00. The gain is under twice what the fit misses its own energies by, so it doesn't show which state is really lower.", "In a classical Monte Carlo (UppASD) it is disordered even at a twenty-fifth of the 57 K of mean field, so no ordering temperature or magnons are given. Its couplings of over a twentieth of the strongest join the spins only into chains. The Curie–Weiss temperature is −57 K for these classical spins.", "The remaining notes are on the crystal's structure and ground state.", "The magnetic order is undecided, since the lowest states are too close to rank with confidence.", "The gap depends on the order: in r²SCAN+rVV10 and on the same k-points, another state, with a net moment of 2.0 μB per formula unit, has a gap that is 0.13 eV narrower.", "The ground state's band edges weren't searched for again with spin–orbit coupling, so its gap with that may be too wide."]}, "run_times": {"this_property": ["r²SCAN+rVV10 single point, 11 runs (26 atoms, 36 k-points, spin-polarised): 74 s to 7.8 min each on 16 vCPUs (Intel Xeon), summing to 27 min.", "r²SCAN+rVV10 single point, 16 runs (spin-polarised): from 4.5 min (13 atoms, 60 k-points) to 48 min (26 atoms, 40 k-points) on 16 vCPUs, summing to 4.1 h.", "UppASD, classical Heisenberg Monte Carlo temperature scan with the model's ground state (8 spins and 8 couplings per cell, supercells of some thousands of spins): 27 s on 16 vCPUs (Intel Xeon).", "Together these used 73 vCPU-hours."]}}